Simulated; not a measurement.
{"formula": "Sr6As2PI3", "space_group": "C2/m", "property": "electric field gradients and quadrupole couplings", "method": {"name": "r²SCAN+rVV10", "program": "dft", "known_error": "In our tests on 74 crystals, 83 quadrupole couplings of various elements lay typically 10% from the measured ones, and within 25% four times in five, though small ones can be far off."}, "notes": ["The gradients are for atoms at rest. Vzz is the tensor's principal value of largest size. A coupling is the size of eQVzz/h, for the isotope's tabulated quadrupole moment Q (Stone, IAEA, INDC(NDS)-0833, 2021). A site's number counts its element's sites in the structure's order.", "Spin–orbit coupling is left out, which can move the gradients at and beside I. In our tests it moved some heavy elements' by next to nothing, and Bi's in Bi₂Se₃ by over half.", "The remaining notes are on the crystal's structure and ground state.", "The gap in r²SCAN+rVV10 is typically 20 to 30% too narrow, by our tests."], "structure": {"cell": {"a": 7.9, "b": 13.683, "c": 8.2, "beta": 108.73}, "sites": [["Sr", "4i", 0.2626, 0, 0.8014], ["Sr", "8j", 0.2306, 0.1644, 0.1985], ["As", "4g", 0, 0.3333, 0], ["P", "2a", 0, 0, 0], ["I", "2d", 0, 0.5, 0.5], ["I", "4h", 0, 0.1671, 0.5]], "relaxed_in": "r²SCAN+rVV10", "starting_structure": "a calculated one from the Alexandria database"}, "values": {"sites": {"Sr1": {"Vzz_1e21_V_per_m2": 3.3, "asymmetry": 0.09, "isotope": "87Sr", "quadrupole_coupling_size_MHz": 24.3, "highest_NQR_line_MHz": 4.05}, "Sr2": {"Vzz_1e21_V_per_m2": 3.28, "asymmetry": 0.09, "isotope": "87Sr", "quadrupole_coupling_size_MHz": 24.2, "highest_NQR_line_MHz": 4.02}, "As": {"Vzz_1e21_V_per_m2": 3.61, "asymmetry": 0.0, "isotope": "75As", "quadrupole_coupling_size_MHz": 27.2, "highest_NQR_line_MHz": 13.6}, "P": {"Vzz_1e21_V_per_m2": 1.52, "asymmetry": 0.01}, "I1": {"Vzz_1e21_V_per_m2": 1.18, "asymmetry": 0.62, "Vzz_axis": "at 40° to its shortest bond (to Sr)", "isotope": "127I", "quadrupole_coupling_size_MHz": 19.6, "highest_NQR_line_MHz": 5.53}, "I2": {"Vzz_1e21_V_per_m2": 0.85, "asymmetry": 0.74, "Vzz_axis": "at 37° to its shortest bond (to Sr)", "isotope": "127I", "quadrupole_coupling_size_MHz": 14.1, "highest_NQR_line_MHz": 3.9}}}, "ground_state": {"method": "r²SCAN+rVV10", "program": "dft", "energy_above_hull_meV_per_atom": 0, "magnetic_order": "none"}, "notes_on_the_results": {"notes": ["By Löwdin's projections, I1's p orbital along the axis of Vzz holds 1.76 electrons, and the two across it 1.78 each on average; I2's p orbital along the axis of Vzz holds 1.75 electrons, and the two across it 1.78 each on average. These counts move charge from anions to cations, so they compare only between sites with like neighbours, and to about 0.03 electron. In our tests an imbalance of under 0.2 electron followed the gradient poorly."]}, "run_times": {"this_property": ["r²SCAN+rVV10 single point with electric field gradients (12 atoms, 100 k-points): 14 s on 16 vCPUs (Intel Xeon).", "r²SCAN+rVV10 single point (12 atoms, 100 k-points): 22 s on 16 vCPUs (Intel Xeon).", "Together these used 9.6 vCPU-minutes."]}}